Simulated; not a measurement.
{"formula": "Zr2RhCu", "space_group": "P2_1/m", "property": "orbital make-up of the electronic states", "method": {"name": "r²SCAN, with Löwdin's projections of the states", "program": "our DFT code", "known_error": "In our tests on 61 crystals, our DFT code and VASP agreed within 0.05 eV on a centre and 1 point on a share nine times in ten, but another choice of orbitals often changes a share by 10 to 60% of itself, and typically moves a centre by 0.1 eV, or by 0.3 for an early metal's d and 0.7 for a metal's p."}, "notes": ["Our DFT code projects the states on free atoms' orbitals, made orthogonal by Löwdin's method, and our own script averages over energy, so counts and shares are approximate.", "A shell's centre is the mean energy of the middle 80% of its filled states, over all its element's atoms, and its marks are the means around their 10% and 90% points. Its count includes its share of the bonds, so a formally empty shell has one too.", "Energies are from the Fermi level, and states are counted down to −12 eV, or −17 for Zr 4d. A shell may have gaps between its marks, so its centre is a mean and needn't be a level. Weight in a distant band can pull a mark far out, and the centre too.", "Densities of states are of both spins, and are converged to about 5%, except beside narrow peaks and in dips. Those at the Fermi level are averaged over about 0.1 eV, so beside a steep edge they take in its tail.", "The rest of the states lies in shells that aren't named, such as most elements' outer s, or in no orbital, as between the atoms. Most metals' empty p shells aren't projected on, so their neighbours' counts and shares take in part of that weight."], "structure": {"cell": {"a": 5.281, "b": 4.224, "c": 6.646, "beta": 105.15}, "sites": [["Zr", "2e", 0.2122, 0.25, 0.4341], ["Zr", "2e", 0.2257, 0.25, 0.9423], ["Rh", "2e", 0.6756, 0.25, 0.7843], ["Cu", "2e", 0.6646, 0.25, 0.2923]], "relaxed_in": "r²SCAN", "starting_structure": "a calculated one from the Alexandria database"}, "values": {"filled_shells": {"Zr 4d": {"electrons_per_atom": 3.0, "centre_eV": -2.26, "lower_mark_eV": -4.5, "upper_mark_eV": -0.3}, "Rh 4d": {"electrons_per_atom": 8.3, "centre_eV": -3.14, "lower_mark_eV": -4.4, "upper_mark_eV": -2.0}, "Cu 3d": {"electrons_per_atom": 9.6, "centre_eV": -3.63, "lower_mark_eV": -4.3, "upper_mark_eV": -2.6}}, "states_at_the_fermi_level_per_eV_per_atom": 0.55, "mean_states_per_eV_per_atom_in_ranges_from_the_fermi_level": {"−1.5 to 0 eV": 0.65, "−0.3 to 0 eV": 0.65, "0 to 0.3 eV": 0.62, "0 to 1.5 eV": 0.88}, "shares_at_the_fermi_level_percent": {"Zr 4d": 69, "Rh 4d": 7, "Cu 3d": 4, "the rest": 20}, "states_at_the_fermi_level_per_eV_per_atom_of_its_element": {"Zr 4d": 0.76, "Rh 4d": 0.17, "Cu 3d": 0.088}}, "ground_state": {"method": "r²SCAN", "program": "our DFT code", "energy_above_hull_meV_per_atom": 0, "magnetic_order": "none"}, "notes_on_the_results": {"notes": ["Within 1.5 eV of the Fermi level the density of states, per eV and atom and averaged over about 0.1 eV, is highest (1.25) at +0.90 eV. Within 1.5 eV of the Fermi level it is lowest (0.32) at the lower end of that range."]}, "run_times": {"this_property": ["Our DFT code, r²SCAN single point with density of states (8 atoms, 378 k-points, 2,080-point k-mesh for the density of states): 34 s on 16 vCPUs (AMD EPYC)."]}}